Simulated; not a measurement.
{"material": "amorphous SiO₂/largely crystalline HfO₂ with an oxide layer of Th, at 10.9×10¹⁴ cations/cm²", "family": "thinner and thicker dipole layers between amorphous silica and largely crystalline hafnia", "design": {"dopant": "Th", "codopant": null, "share": 50, "cations": 12}, "added_cations_1e14_per_cm2": {"Th": 10.88}, "method": "Learned potentials made this structure. NEP89 quenched the two films, and PET-MAD relaxed them, and then, with every mass set to 25 u, melted the middle of the stack at 5000 K, held it at 3200 K for 4.5 ps, cooled it to 1400 K in 9 ps and then to 100 K, and relaxed it. r²SCAN at 500 eV (PAW, Γ point, dipole correction) then relaxed it for up to 12 steps, towards 0.12 eV/Å. Atoms tagged 0 stayed where the potentials put them, and those tagged 2 moved as one body. The undoped stacks' and crystalline oxides' values were calculated beforehand in the DFT code, with the same PAW files. A threshold shift is the vacuum step of a blank, which is the same stack with a layer of HfO₂, less this stack's. The blank's layer has as many cations as this one. What HSE06 adds to the blank is taken from a blank with eight. No cell was tested for whether bonds still join the silica to the hafnia.", "check_against_measurements": "At this dose the method failed its check. With La, Al and Y, mean shifts from the blank were 0.37 V off, where predicting no shift gives 0.29, though the three came out in the measured order. From the stack with no layer, which wasn't the check's zero, they were 0.20 V off. The measured values were interpolated or scaled from other doses, and the other elements and quantities are unchecked at this one. No measured shift was compared for Th.", "limits": "There is no silicon channel, gate metal or fixed charge, and the layer was put at the interface by hand. The potentials have no explicit long-range electrostatics. PET-MAD's energies favour large dipoles more than r²SCAN's do, so it probably exaggerates differences between layers. The slab's free faces can set its gap. The melt's height is fixed by an assumed volume for each oxide, which the added thickness mostly repeats.", "note": "This is one small glass. Its step scatters from glass to glass by 0.6 to 1.2 V, depending on the layer, so only the mean of many is a prediction. A state's shares are as the DFT code divides it among the atoms, and another division would give other shares.", "zero_of_the_shifts": "The blank only adds HfO₂ to HfO₂, which should shift nothing, yet its vacuum step lies 0.41 ± 0.05 V from that of the stack with no layer, for an unknown cause. So the zero of these shifts is unsure by about that much, and those from the blank were mostly more negative than the measured ones.", "threshold_shift_of_all_cells_V": {"mean": -0.515, "standard_error": 0.069, "cells": 127, "mean_from_the_stack_with_no_layer": -0.105}, "r2SCAN": {"vacuum_step_hafnia_less_silica_eV": -2.106, "slab_gap_eV": 3.98, "highest_filled_state_shares": {"O": 0.94, "Si": 0.02, "Hf": 0.0, "Th": 0.04}, "lowest_empty_state_shares": {"O": 0.4, "Si": 0.0, "Hf": 0.58, "Th": 0.02}, "threshold_shift_V": -0.685, "largest_force_left_eV_per_angstrom": 0.112, "dopants": {"Th": {"effective_coordination_number": 5.85, "oxygen_bond_angstrom": 2.344, "share_of_its_oxygens_on_Si": 0.38, "share_of_its_oxygens_on_Hf": 0.38}}, "Si_O_Si_bridges": 41, "oxygens_on_one_Si": 14, "O_O_bonds": 0}, "structure_from_the_learned_potentials": {"cell_angstrom": [10.5, 10.5, 31.0], "elements": "O O O O O O Si O O O O Si O Si O O O O O O Si Si O O O Si O O Si Si O O Si O O O Si Si O O O Si O Si O Si O O O O O Si Si Si O O Si Si O Si O Si O Si O O O Si O O O Si O Hf Hf O O Hf O Hf Hf O O Hf O O Hf O O O O O Hf Hf Hf O O O O O O Hf O Hf O O O Hf O Hf O Hf Hf Hf O O Hf O O O O O O Hf O O O O O O O O Hf O O O Hf Hf O O Hf Hf O O O O O O O Th Th Th Th O O Th Th O O O Th O Th Th O Th Th O O O O Th O O O O O O O O", "tags": "011100101001001010101011100101000010110010110100011001110010010011011101122211221122222221111111222122221222111221111121211112221121122121222111111111111111111111111111111111111111", "positions_angstrom": [[5.513, 0.102, 5.386], [9.626, 0.888, 9.827], [1.437, 7.395, 13.936], [6.259, 7.089, 10.276], [1.048, 9.253, 6.149], [4.401, 6.578, 8.274], [4.315, 3.387, 9.487], [0.268, 1.223, 5.345], [9.01, 1.951, 12.441], [9.171, 1.807, 7.331], [7.974, 6.078, 5.217], [1.564, 2.675, 16.369], [6.774, 4.021, 6.195], [9.333, 6.546, 7.958], [1.971, 2.215, 17.936], [2.059, 8.61, 8.463], [7.982, 6.621, 12.445], [5.366, 3.629, 8.277], [9.55, 6.586, 9.555], [2.837, 3.448, 8.836], [5.162, 7.669, 9.225], [8.251, 4.642, 5.995], [4.295, 4.57, 10.593], [9.316, 4.41, 10.994], [10.444, 2.46, 16.365], [6.03, 10.327, 8.4], [4.247, 4.987, 6.232], [6.378, 0.268, 9.893], [10.263, 1.562, 8.483], [2.537, 8.953, 9.973], [8.074, 7.434, 7.404], [4.642, 2.486, 5.978], [9.298, 1.867, 5.711], [9.106, 3.44, 5.273], [9.231, 4.807, 14.276], [2.879, 0.58, 5.885], [5.844, 1.397, 10.955], [1.714, 7.018, 12.393], [4.71, 0.629, 7.859], [7.489, 8.835, 5.29], [1.771, 2.522, 11.045], [4.408, 0.924, 6.269], [1.898, 8.23, 11.308], [1.967, 0.96, 11.5], [7.22, 0.104, 7.346], [4.226, 4.99, 12.14], [5.75, 8.758, 8.163], [9.016, 5.047, 7.384], [2.831, 7.26, 6.329], [1.224, 5.046, 10.134], [2.388, 0.033, 10.208], [1.318, 0.357, 6.265], [1.547, 7.996, 7.056], [1.522, 3.496, 9.761], [1.101, 10.149, 17.048], [0.237, 6.407, 11.994], [7.268, 7.373, 5.97], [4.265, 6.544, 6.652], [5.826, 8.22, 12.663], [5.257, 3.793, 6.664], [1.049, 0.831, 7.802], [6.508, 6.997, 11.908], [5.643, 7.14, 6.01], [7.098, 10.354, 5.734], [4.127, 3.829, 13.237], [4.088, 8.487, 10.14], [0.276, 7.023, 7.338], [9.526, 0.716, 11.467], [5.725, 5.612, 12.406], [0.263, 3.03, 8.905], [8.124, 0.929, 5.073], [10.273, 5.605, 10.628], [6.9, 0.188, 19.861], [0.413, 2.031, 25.497], [0.414, 7.286, 25.495], [5.666, 3.184, 25.918], [1.095, 7.203, 18.863], [6.464, 1.364, 18.056], [9.168, 8.436, 25.919], [9.165, 9.871, 24.391], [0.546, 0.598, 21.556], [9.168, 10.409, 22.142], [2.159, 8.434, 25.921], [7.413, 7.288, 25.5], [7.413, 0.782, 23.91], [3.913, 0.782, 23.908], [2.164, 4.62, 24.398], [5.664, 8.435, 25.927], [9.164, 5.994, 25.868], [9.167, 4.875, 22.293], [5.585, 9.95, 17.907], [3.86, 10.03, 20.056], [5.67, 8.874, 19.802], [2.318, 8.471, 19.902], [7.301, 0.671, 21.776], [4.247, 7.445, 20.445], [7.417, 3.508, 24.103], [3.914, 6.033, 23.913], [0.417, 6.025, 23.915], [8.945, 8.747, 18.004], [0.415, 3.499, 24.106], [3.913, 7.284, 25.499], [5.661, 0.744, 25.865], [2.163, 9.869, 24.39], [0.119, 6.716, 16.448], [0.414, 8.749, 24.097], [2.167, 5.992, 25.869], [5.665, 4.624, 24.394], [1.96, 7.218, 21.517], [3.873, 0.562, 21.807], [9.421, 6.838, 20.634], [5.663, 9.872, 24.396], [9.168, 4.622, 24.397], [7.644, 6.268, 21.688], [5.751, 5.195, 22.304], [4.197, 4.601, 20.508], [5.941, 3.525, 21.014], [5.64, 9.953, 22.232], [2.162, 3.181, 25.926], [5.396, 1.934, 21.987], [3.914, 3.507, 24.109], [2.173, 4.783, 22.214], [2.354, 1.847, 21.3], [3.75, 6.076, 21.829], [0.374, 4.548, 20.213], [9.163, 0.741, 25.863], [3.915, 8.756, 24.11], [0.413, 0.775, 23.912], [6.331, 4.02, 16.875], [7.791, 2.557, 21.184], [7.413, 6.034, 23.915], [2.176, 9.969, 22.283], [9.748, 6.932, 18.332], [9.164, 3.183, 25.923], [5.662, 5.993, 25.868], [9.139, 4.978, 18.265], [7.414, 2.038, 25.493], [0.387, 5.904, 21.719], [7.413, 8.756, 24.109], [2.162, 0.739, 25.862], [3.913, 2.034, 25.494], [9.033, 3.597, 19.873], [10.321, 1.932, 20.143], [4.961, 1.706, 16.755], [8.521, 9.018, 14.758], [7.991, 6.553, 16.07], [5.81, 10.008, 14.907], [5.74, 0.644, 12.404], [5.504, 2.851, 19.202], [2.386, 6.73, 16.553], [8.49, 4.017, 16.241], [7.854, 3.986, 12.531], [4.419, 3.457, 15.383], [6.754, 2.698, 11.12], [8.529, 10.07, 11.999], [3.342, 10.438, 16.96], [5.286, 5.406, 18.3], [3.03, 5.23, 18.348], [6.903, 7.926, 21.074], [3.206, 8.344, 18.065], [9.96, 0.468, 18.009], [2.138, 4.161, 15.997], [2.279, 3.506, 19.75], [7.622, 0.492, 13.848], [3.061, 6.112, 12.332], [4.23, 9.516, 13.41], [9.507, 7.043, 14.295], [6.191, 7.456, 18.4], [2.604, 1.743, 15.506], [7.273, 4.938, 20.175], [2.988, 0.679, 12.696], [7.107, 8.676, 16.535], [4.415, 5.695, 16.154], [8.32, 2.448, 18.369], [3.358, 8.821, 15.404], [0.813, 9.904, 19.973], [7.862, 0.485, 16.749], [4.478, 1.987, 10.292], [0.53, 0.403, 11.976], [7.195, 2.803, 14.504]]}, "structure_after_r2SCAN": {"cell_angstrom": [10.5, 10.5, 31.0], "elements": "O O O O O O Si O O O O Si O Si O O O O O O Si Si O O O Si O O Si Si O O Si O O O Si Si O O O Si O Si O Si O O O O O Si Si Si O O Si Si O Si O Si O Si O O O Si O O O Si O Hf Hf O O Hf O Hf Hf O O Hf O O Hf O O O O O Hf Hf Hf O O O O O O Hf O Hf O O O Hf O Hf O Hf Hf Hf O O Hf O O O O O O Hf O O O O O O O O Hf O O O Hf Hf O O Hf Hf O O O O O O O Th Th Th Th O O Th Th O O O Th O Th Th O Th Th O O O O Th O O O O O O O O", "tags": "011100101001001010101011100101000010110010110100011001110010010011011101122211221122222221111111222122221222111221111121211112221121122121222111111111111111111111111111111111111111", "positions_angstrom": [[5.513, 0.102, 5.386], [9.642, 0.884, 9.825], [1.376, 7.46, 13.886], [6.244, 7.083, 10.224], [1.048, 9.253, 6.149], [4.401, 6.578, 8.274], [4.309, 3.429, 9.474], [0.268, 1.223, 5.345], [9.05, 2.012, 12.4], [9.171, 1.807, 7.331], [7.974, 6.078, 5.217], [1.303, 2.912, 16.153], [6.774, 4.021, 6.195], [9.333, 6.546, 7.958], [1.72, 2.472, 17.724], [2.059, 8.61, 8.463], [8.002, 6.662, 12.278], [5.366, 3.629, 8.277], [9.547, 6.632, 9.548], [2.837, 3.448, 8.836], [5.138, 7.682, 9.206], [8.251, 4.642, 5.995], [4.31, 4.684, 10.502], [9.417, 4.401, 10.908], [10.193, 2.643, 16.163], [6.03, 10.327, 8.4], [4.247, 4.987, 6.232], [6.367, 0.273, 9.89], [10.263, 1.562, 8.483], [2.537, 9.014, 9.953], [8.074, 7.434, 7.404], [4.642, 2.486, 5.978], [9.298, 1.867, 5.711], [9.106, 3.44, 5.273], [9.136, 5.006, 14.17], [2.879, 0.58, 5.885], [5.862, 1.457, 10.899], [1.699, 7.091, 12.35], [4.71, 0.629, 7.859], [7.489, 8.835, 5.29], [1.731, 2.589, 11.033], [4.408, 0.924, 6.269], [1.885, 8.338, 11.312], [1.973, 1.038, 11.48], [7.22, 0.104, 7.346], [4.212, 5.085, 12.042], [5.75, 8.758, 8.163], [9.016, 5.047, 7.384], [2.831, 7.26, 6.329], [1.266, 5.107, 10.039], [2.42, 0.095, 10.198], [1.318, 0.357, 6.265], [1.547, 7.996, 7.056], [1.508, 3.529, 9.721], [0.875, 10.345, 16.87], [0.259, 6.45, 11.926], [7.268, 7.373, 5.97], [4.265, 6.544, 6.652], [5.878, 8.266, 12.61], [5.257, 3.793, 6.664], [1.049, 0.831, 7.802], [6.506, 7.037, 11.838], [5.643, 7.14, 6.01], [7.098, 10.354, 5.734], [4.014, 3.885, 13.068], [4.081, 8.514, 10.139], [0.276, 7.023, 7.338], [9.551, 0.742, 11.465], [5.71, 5.671, 12.385], [0.261, 3.041, 8.868], [8.124, 0.929, 5.073], [10.32, 5.638, 10.566], [6.731, 0.466, 19.645], [0.19, 2.354, 25.271], [0.191, 7.608, 25.269], [5.443, 3.507, 25.693], [0.885, 7.435, 18.742], [6.233, 1.618, 17.834], [8.944, 8.758, 25.694], [8.942, 10.194, 24.165], [0.332, 0.893, 21.335], [8.947, 10.714, 21.946], [1.936, 8.756, 25.695], [7.19, 7.61, 25.274], [7.19, 1.104, 23.685], [3.69, 1.104, 23.682], [1.941, 4.943, 24.172], [5.441, 8.758, 25.702], [8.941, 6.316, 25.643], [8.945, 5.17, 22.077], [5.367, 10.204, 17.736], [3.621, 10.36, 19.821], [5.436, 9.174, 19.625], [2.097, 8.749, 19.708], [7.081, 0.969, 21.55], [4.006, 7.789, 20.287], [7.194, 3.83, 23.878], [3.691, 6.356, 23.687], [0.194, 6.347, 23.69], [8.736, 8.973, 17.87], [0.192, 3.821, 23.88], [3.69, 7.606, 25.274], [5.438, 1.066, 25.639], [1.94, 10.191, 24.164], [-0.082, 6.938, 16.286], [0.191, 9.071, 23.871], [1.943, 6.314, 25.644], [5.442, 4.947, 24.168], [1.733, 7.512, 21.328], [3.641, 0.878, 21.571], [9.174, 7.101, 20.412], [5.44, 10.195, 24.17], [8.944, 4.945, 24.171], [7.401, 6.533, 21.451], [5.52, 5.456, 22.09], [3.98, 4.93, 20.275], [5.686, 3.787, 20.78], [5.408, 10.247, 21.992], [1.939, 3.503, 25.7], [5.179, 2.229, 21.814], [3.691, 3.829, 23.883], [1.957, 5.089, 22.009], [2.118, 2.144, 21.081], [3.525, 6.375, 21.617], [0.171, 4.809, 20.028], [8.94, 1.064, 25.638], [3.692, 9.078, 23.885], [0.19, 1.097, 23.686], [6.086, 4.166, 16.723], [7.548, 2.855, 20.999], [7.19, 6.357, 23.69], [1.969, 10.273, 22.074], [9.564, 7.179, 18.168], [8.941, 3.506, 25.698], [5.439, 6.316, 25.642], [8.948, 5.224, 18.102], [7.191, 2.36, 25.267], [0.166, 6.199, 21.483], [7.19, 9.078, 23.883], [1.939, 1.061, 25.636], [3.69, 2.356, 25.268], [8.813, 3.868, 19.691], [10.088, 2.203, 19.94], [4.75, 1.866, 16.476], [8.468, 9.202, 14.763], [7.75, 6.726, 15.89], [5.768, 10.086, 14.76], [5.739, 0.735, 12.353], [5.154, 3.036, 19.018], [2.186, 6.974, 16.319], [8.282, 4.238, 16.093], [7.896, 4.052, 12.391], [4.168, 3.649, 15.231], [6.812, 2.73, 10.989], [8.559, 10.109, 12.027], [3.105, 10.643, 16.748], [5.092, 5.672, 18.07], [2.824, 5.418, 18.079], [6.677, 8.199, 20.885], [2.993, 8.57, 17.878], [9.735, 0.701, 17.84], [1.842, 4.405, 15.772], [2.082, 3.795, 19.508], [7.596, 0.647, 13.815], [3.087, 6.249, 12.272], [4.22, 9.574, 13.228], [9.373, 7.236, 14.154], [5.969, 7.709, 18.259], [2.356, 1.981, 15.317], [7.011, 5.201, 19.936], [3.008, 0.8, 12.67], [6.895, 8.839, 16.397], [4.218, 5.945, 15.934], [8.072, 2.72, 18.207], [3.244, 9.028, 15.229], [0.585, 10.18, 19.786], [7.671, 0.732, 16.591], [4.472, 2.05, 10.307], [0.558, 0.431, 11.969], [7.179, 2.984, 14.361]]}, "run_times": ["melt and quench of 2 cells with the learned potential PET-MAD, 64 runs (180 atoms): 2,198 to 5,347 s each on 4 vCPUs (AMD EPYC, Intel Xeon).", "r²SCAN relaxation, 127 runs (180 atoms): 214 to 1,680 s each on 16 vCPUs (AMD EPYC, Intel Xeon).", "HSE06 single point, 4 runs (180 atoms): 546 to 1,137 s each on 16 vCPUs (AMD EPYC, Intel Xeon)."]}